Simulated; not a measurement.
{"formula": "FePt12Zn3", "space_group": "P4/mmm", "property": "magnetic ground state among collinear orders", "method": {"name": "r²SCAN", "program": "dft", "known_error": "On metals of V to Ni other than oxides and halides in our tests, it told rightly whether a magnet has a net moment or is an antiferromagnet in 82 of 96, made strong magnets' net moments 14% too large on average, and gave moments to 13 of 22 that have no magnetic order. Its competing phases and elements may have used any of our builds. Put on one zero, their energies agreed within 0.13 meV per atom in nine of ten, but about one magnetic run in fifty ended in another state."}, "notes": ["The moments are spins alone, and a site's is that within a sphere whose radius is about 0.4 of its atom's shortest bond.", "A label such as Pt1 counts that element's sites, in the structure's order.", "The values with spin–orbit coupling rest on a further run, with no atom moved and the spins started along c. All the others leave it out.", "Plain r²SCAN's moments in the antiferromagnetic metals that we tested were about right where the measured ones are large, but 1 to 2 μB too high where those are about 2 μB or less. Plain r²SCAN also gives moments, small or large, to many metals that have no magnetic order."], "caution": "Some of these results are doubtful; see the notes after them.", "structure": {"cell": {"a": 3.897, "c": 15.532}, "sites": [["Fe", "1a", 0, 0, 0], ["Pt", "1c", 0.5, 0.5, 0], ["Pt", "1d", 0.5, 0.5, 0.5], ["Pt", "2h", 0.5, 0.5, 0.249], ["Pt", "4i", 0, 0.5, 0.123], ["Pt", "4i", 0, 0.5, 0.3747], ["Zn", "1b", 0, 0, 0.5], ["Zn", "2g", 0, 0, 0.2505]], "relaxed_in": "r²SCAN", "starting_structure": "a calculated one from the Alexandria database"}, "values": {"magnetic_order": "antiferromagnetic", "kind_of_order_is_decided_in_this_method": false, "net_moment_μB_per_formula_unit": 0.0, "site_moments_μB": {"Fe": [3.54, -3.54], "Pt1": [0.28, -0.28], "Pt3": [0.05, -0.05], "Pt4": [0.21, -0.21]}, "with_spin_orbit": {"sizes_of_spin_moments_μB": {"Fe": 3.52, "Pt": {"from": 0.0, "to": 0.25}}}, "without_it_on_the_same_k_points": {"sizes_of_spin_moments_μB": {"Fe": 3.54, "Pt": {"from": 0.0, "to": 0.27}}}, "list_of_orders": [{"order": "parallel spins", "energy_meV_per_magnetic_atom": 0}, {"order": "the ground state's order (spins opposed in none of the Fe–Fe pairs at 3.90 Å and all at 15.53 Å)", "energy_meV_per_magnetic_atom": 2.0}, {"order": "spins opposed in half of the Fe–Fe pairs at 3.90 Å and all at 15.53 Å", "energy_meV_per_magnetic_atom": 5.9}, {"order": "spins opposed in half of the Fe–Fe pairs at 3.90 Å and none at 15.53 Å", "energy_meV_per_magnetic_atom": 12.9}, {"order": "spins opposed in all of the Fe–Fe pairs at 3.90 Å and all at 15.53 Å", "energy_meV_per_magnetic_atom": 32}]}, "ground_state": {"method": "r²SCAN", "program": "dft", "energy_above_hull_meV_per_atom": 0}, "notes_on_the_results": {"notes": ["By their coarse meshes of k-points, the list's energies can be several meV off.", "The magnetic order is undecided, since the lowest states are too close to rank with confidence. One of them has a net moment of 4.4 μB per formula unit, and the values are for another. Spins are parallel out to 14.05 Å, and opposed in all of the Fe–Fe pairs at 15.53 Å and in none at 15.59 Å. The spins form alternating (001) layers, 15.5 Å apart.", "This is the lowest state found from eight collinear starts. The list's distances and energies, per Fe, are from rougher runs with fewer k-points, on the structure relaxed from parallel spins. With the full k-points, and relaxed only where that promised a gain, this state lies 3.1 meV per Fe below parallel spins. Relaxing this order promised next to no gain, so its structure is the one to which the parallel start relaxed. The list leaves out further states, from +26 up."]}}